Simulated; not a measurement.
{"formula": "MgZnSnF6", "space_group": "P312", "property": "Seebeck coefficient against doping and temperature", "of": {"carriers": "electrons"}, "method": {"name": "Boltzmann equation at a constant relaxation time, on HSE06's bands with spin–orbit coupling, as our own script fitted them to its levels and r²SCAN's", "program": "The DFT code and BoltzTraP2 26.3.1", "known_error": "In our only tests with gaps over 1 eV in r²SCAN, on three oxides and TiCoSb, whose gaps reach 2.2 eV, it fell short of all 14 measured coefficients, typically by a third."}, "notes": ["BoltzTraP2 interpolated the bands from 93 k-points that symmetry leaves distinct, and misses further points near the edges by about 1 meV.", "Each mass is that of one parabolic band with as many electrons and the same conductivity or Seebeck coefficient.", "The values without an axis are for grains of all orientations side by side.", "While one sign of carrier conducts, the coefficient depends on how the relaxation time changes with energy, and not on its length. The second set of values has scattering in proportion to the density of states, which in doped crystals missed measurements by more, nearly always falling short, and sometimes had the wrong sign.", "Doping only moves the Fermi level in the static crystal's bands, which is crude at 10²¹ per cm³. Phonon drag and polarons are left out, and whether the crystal can be so doped or so heated isn't calculated.", "The remaining notes are on the crystal's structure and ground state.", "The gap of a halide in r²SCAN is typically 25 to 35% too narrow, by our tests."], "values": {"net_doping_per_cm3": [1e+18, 1e+19, 1e+20, 1e+21], "seebeck_coefficient_microvolt_per_K": {"300 K": [-434, -240, -84, -53], "600 K": [-530, -334, -159, -92], "900 K": [-608, -412, -231, -122]}, "seebeck_coefficient_with_scattering_by_density_of_states_microvolt_per_K": {"300 K": [-384, -196, -54, 22], "600 K": [-472, -276, -99, 25], "900 K": [-524, -327, -139, 3]}, "seebeck_coefficient_by_axis_microvolt_per_K": {"a": {"300 K": [-434, -241, -84, -52], "600 K": [-530, -334, -159, -88], "900 K": [-607, -410, -229, -117]}, "c": {"300 K": [-433, -240, -84, -56], "600 K": [-530, -334, -159, -98], "900 K": [-611, -414, -235, -131]}}, "conductivity_over_relaxation_time_1e18_per_ohm_m_s": {"300 K": [0.044, 0.44, 4.2, 31], "600 K": [0.042, 0.42, 4.0, 29], "900 K": [0.038, 0.37, 3.6, 27]}, "conductivity_over_relaxation_time_by_axis_1e18_per_ohm_m_s": {"a": {"300 K": [0.042, 0.42, 4.0, 30], "600 K": [0.04, 0.4, 3.8, 28], "900 K": [0.036, 0.36, 3.4, 25]}, "c": {"300 K": [0.047, 0.47, 4.5, 33], "600 K": [0.045, 0.45, 4.3, 32], "900 K": [0.041, 0.4, 3.9, 30]}}, "fermi_level_above_the_conduction_band_bottom_eV": {"300 K": [-0.06, 0.0, 0.12, 0.38], "600 K": [-0.19, -0.06, 0.09, 0.36], "900 K": [-0.34, -0.16, 0.04, 0.32]}, "conductivity_mass_in_electron_masses": {"300 K": [0.64, 0.65, 0.67, 0.91], "600 K": [0.68, 0.68, 0.71, 0.97], "900 K": [0.75, 0.75, 0.79, 1.1]}, "seebeck_mass_in_electron_masses": {"300 K": [0.63, 0.63, 0.63, 1.8], "600 K": [0.66, 0.67, 0.72, 1.6], "900 K": [0.81, 0.82, 0.9, 1.5]}, "highest_power_factor_over_relaxation_time_1e10_W_per_m_K2_s": {"300 K": 8.9, "600 K": 25, "900 K": 40}, "doping_at_that_power_factor_per_cm3": {"300 K": 1e+21, "600 K": 1e+21, "900 K": 1e+21}, "seebeck_coefficient_at_that_power_factor_microvolt_per_K": {"300 K": -53, "600 K": -92, "900 K": -122}, "with_a_coefficient_of_at_least_100_microvolt_per_K": {"highest_power_factor_over_relaxation_time_1e10_W_per_m_K2_s": {"300 K": 3.2, "600 K": 20}, "doping_at_that_power_factor_per_cm3": {"300 K": 4e+19, "600 K": 6e+20}, "seebeck_coefficient_at_that_power_factor_microvolt_per_K": {"300 K": -138, "600 K": -100}}, "gap_of_these_bands_eV": 4.93}, "structure": {"cell": {"a": 5.294, "c": 5.104}, "sites": [["Mg", "1a", 0, 0, 0], ["Zn", "1c", "1/3", "2/3", 0], ["Sn", "1f", "2/3", "1/3", 0.5], ["F", "6l", 0.0284, 0.3273, 0.2137]], "relaxed_in": "r²SCAN", "starting_structure": "a calculated one from the Alexandria database"}, "ground_state": {"method": "r²SCAN", "program": "dft", "energy_above_hull_meV_per_atom": 58, "magnetic_order": "none"}, "notes_on_the_results": {"notes": ["The bands are r²SCAN's, corrected by a fit to HSE06's own levels at 43 k-points. Near the edges the fit misses a point that is left out of it by about 1 meV, on average.", "The bands have a gap of 4.93 eV, against a gap of 4.03 eV in r²SCAN with spin–orbit coupling.", "Within 0.3 eV of their bottom, the conduction bands have minima at A (one valley). Valleys with a barrier of under 15 meV between them count as one.", "The highest power factor is sought among the dopings of 10¹⁷ to 10²¹ per cm³ that give the coefficient the carriers' own sign, and leave the Fermi level within 0.5 eV of the gap. At 300, 600 and 900 K it is still rising at one of those limits. At 300 and 600 K its coefficient is under 100 μV/K in size, so the carriers' own conduction of heat would leave a poor thermoelectric."]}, "run_times": {"this_property": ["r²SCAN+SOC single point with band energies, 2 runs (9 atoms, 81 k-points): 11 s (bands at 52 k-points) and 16 s (bands at 81 k-points) on 16 vCPUs (AMD EPYC).", "r²SCAN+SOC single point with band energies (9 atoms, 81 k-points, bands at 13 k-points): 13 s on 4 vCPUs (AMD EPYC).", "Gaussian-process model of a hybrid's correction to the bands, 3 runs: 1 s each on 4 vCPUs (AMD EPYC), summing to 3 s.", "HSE06+SOC single point with band energies, 2 runs (9 atoms, 4×4×4 k-mesh, light settings): 97 s (bands at 12 k-points) and 1.9 min (bands at 18 k-points) on 16 vCPUs (AMD EPYC).", "BoltzTraP2, band interpolation and Boltzmann transport (9 atoms, 6 bands, 93 irreducible k-points): 5 s on 4 vCPUs (AMD EPYC).", "BoltzTraP2, band interpolation and search for valleys (9 atoms, 6 bands, 93 irreducible k-points): 3 s on 4 vCPUs (AMD EPYC).", "Together these used 65 vCPU-minutes."]}}